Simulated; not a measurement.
{"formula": "Zr2AgZn", "space_group": "P4/mmm", "property": "electric field gradients and quadrupole couplings", "method": {"name": "r²SCAN", "program": "dft", "known_error": "In our tests on 74 crystals, 83 quadrupole couplings of various elements lay typically 10% from the measured ones, and within 25% four times in five, though small ones can be far off."}, "notes": ["The gradients are for atoms at rest. Vzz is the tensor's principal value of largest size. A coupling is the size of eQVzz/h, for the isotope's tabulated quadrupole moment Q (Stone, IAEA, INDC(NDS)-0833, 2021)."], "caution": "Some of these results are doubtful; see the notes after them.", "values": {"sites": {"Zr": {"Vzz_1e21_V_per_m2": -0.12, "asymmetry": 0.0, "isotope": "91Zr", "quadrupole_coupling_size_MHz": 0.522, "highest_NQR_line_MHz": 0.157}, "Ag": {"Vzz_1e21_V_per_m2": -4.19, "asymmetry": 0.0}, "Zn": {"Vzz_1e21_V_per_m2": -2.18, "asymmetry": 0.0, "Vzz_axis": "along c", "isotope": "67Zn", "quadrupole_coupling_size_MHz": 6.44, "highest_NQR_line_MHz": 1.93}}}, "structure": {"cell": {"a": 3.107, "c": 7.899}, "sites": [["Zr", "2g", 0, 0, 0.2638], ["Ag", "1c", 0.5, 0.5, 0], ["Zn", "1d", 0.5, 0.5, 0.5]], "relaxed_in": "r²SCAN", "starting_structure": "a calculated one from the Alexandria database"}, "ground_state": {"method": "r²SCAN", "program": "dft", "energy_above_hull_meV_per_atom": 83, "magnetic_order": "none"}, "notes_on_the_results": {"notes": ["At Zr and Ag, a coarser mesh of k-points may change the gradient by up to a quarter, or by 0.04 × 10²¹ V/m² where it is small."]}, "run_times": {"this_property": ["r²SCAN single point with electric field gradients (4 atoms, 12,960 k-points): 15 s on 16 vCPUs (AMD EPYC).", "r²SCAN single point with electric field gradients (4 atoms, 5,054 k-points): 22 s on 4 vCPUs (AMD EPYC).", "Together these used 5.5 vCPU-minutes."]}}